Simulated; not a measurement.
{"material": "amorphous Hf₅₂Al₃₁Si₁₇ oxide", "nominal_atomic_percent": {"Al": 10.9, "Hf": 18.28, "O": 64.85, "Si": 5.98}, "how_its_cells_were_made": "The learned potential PET-MAD-S 1.6 cooled 6 melts of about 99 atoms (starting temperature 3900 to 4500 K) at 86 to 99 K/ps, with its pressure corrected to DFT's, to 45% of their starting temperature, and then to 300 K in a few ps. VASP, in r²SCAN+rVV10 without spin, then relaxed each glass's atoms and volume at 0 K. Springs kept the hot anions from pairing. So fast a quench leaves more disorder than a real glass has, and the composition may really crystallise or unmix.", "cell": "Number 1 of 6. One cell's values scatter about the glass's.", "atoms_in_the_cell": {"Al": 10, "Hf": 18, "O": 63, "Si": 6}, "structure": {"method": "A learned potential's quench, last relaxed in r²SCAN+rVV10 by our DFT code.", "cubic_cell_side_angstrom": 10.446, "positions_angstrom": {"Al": [[8.78, 9.84, 1.48], [8.16, 5.2, 10.2], [2.73, 5.8, 1.94], [0.83, 8.26, 2.52], [10.16, 9.23, 7.23], [8.65, 2.26, 10.34], [2.31, 5.03, 9.04], [5.78, 1.83, 1.51], [0.48, 4.03, 0.94], [10.26, 3.84, 5.62]], "Hf": [[4.98, 3.49, 6.03], [2.44, 8.13, 7.55], [0.89, 0.19, 0.18], [3.56, 7.66, 4.52], [7.19, 8.53, 8.99], [10.02, 6.98, 5.34], [5.62, 5.52, 2.38], [3.08, 2.58, 0.78], [9.7, 0.55, 4.73], [4.29, 0.62, 8.77], [3.43, 7.81, 10.39], [7.38, 5.43, 7.24], [7.58, 3.36, 4.18], [2.78, 0.35, 5.73], [7.23, 1.44, 7.2], [6.02, 0.36, 4.12], [10.28, 7.33, 9.83], [5.63, 3.72, 9.78]], "O": [[9.04, 6.38, 0.87], [1.2, 0.8, 4.64], [1.03, 2.26, 0.76], [6.59, 9.37, 5.35], [5.41, 7.06, 4.98], [2.84, 6.59, 6.1], [5.75, 4.28, 4.27], [7.58, 8.92, 0.61], [6.49, 7.53, 7.37], [6.1, 7.52, 2.35], [7.4, 4.26, 8.84], [8.67, 2.06, 8.55], [1.47, 8.59, 9.6], [0.57, 0.94, 8.85], [3.17, 3.94, 5.45], [7.03, 2.45, 0.38], [9.22, 8.96, 8.77], [9.75, 7.14, 3.25], [0.85, 5.45, 10.01], [9.32, 3.83, 0.15], [9.34, 0.48, 6.89], [3.64, 8.99, 6.15], [0.91, 5.18, 5.08], [7.59, 1.21, 5.18], [4.12, 6.14, 0.89], [2.79, 0.68, 10.24], [6.47, 10.31, 8.3], [8.4, 6.54, 8.93], [5.57, 2.32, 7.92], [4.16, 9.09, 1.44], [4.83, 1.43, 5.3], [0.24, 2.7, 6.83], [1.73, 4.68, 7.49], [8.96, 10.21, 3.13], [3.08, 6.6, 8.83], [9.3, 0.78, 0.56], [1.79, 9.92, 2.1], [10.33, 4.73, 2.44], [3.18, 1.35, 7.37], [7.96, 6.99, 5.52], [4.93, 3.57, 1.49], [1.83, 7.23, 1.45], [1.53, 7.96, 4.14], [3.91, 1.28, 2.26], [5.57, 8.16, 10.23], [10.22, 8.83, 1.07], [6.18, 10.3, 2.03], [2.19, 4.23, 1.57], [3.71, 6.01, 3.35], [6.67, 2.04, 3.04], [4.89, 1.75, 10.34], [9.16, 5.09, 6.17], [3.89, 9.76, 3.86], [9.72, 8.98, 5.51], [3.79, 9.12, 8.75], [3.48, 3.81, 9.59], [0.36, 7.44, 7.35], [6.55, 5.23, 0.51], [7.81, 5.14, 2.98], [1.39, 9.78, 6.96], [7.21, 3.41, 6.22], [9.53, 2.77, 4.43], [5.4, 4.95, 7.31]], "Si": [[2.23, 5.08, 6.05], [3.37, 10.19, 2.36], [9.2, 5.84, 2.41], [10.09, 1.64, 7.81], [6.58, 7.82, 5.73], [6.0, 8.75, 1.31]]}}, "density": {"method": "The volume that VASP's r²SCAN+rVV10 gave after the learned potential's quench.", "known_error": "It was 4% from the measured density (root mean square) in 45 oxide glasses and dense films.", "g_per_cm3": 6.79}, "thermal_conductivity": {"method": "Calculated by the harmonic theory of Allen and Feldman, in r²SCAN+rVV10 without spin, by our plane-wave PAW DFT code. That relaxed the cell's atoms again at its volume, to 0.003 eV/Å, and found its force constants by perturbation theory, at 500 eV and Γ. They were interpolated to 4×4×4 wavevectors, with the long-ranged forces of the Born charges. A mode's diffusivity sums its couplings to the others by the heat flux, and we gave that sum's delta function a Gaussian's standard deviation of 1.4 meV, which is four spacings of the lower half of the modes. The modes have Bose–Einstein statistics, and the structure is frozen at every temperature. Anharmonicity, the long free paths of sound waves, any electrons' heat and a film's interfaces are left out.", "known_error": "It usually reads low, and it failed its check on films. For about 55 bulk oxide glasses at room temperature, it gave a median 0.8 of the measured value, and 0.65 to 1.1 for eight in ten. About a quarter of those were measured as diffusivities, which we multiplied by our own heat capacities. For 19 oxide and nitride films the median was 0.8 too, but that range was 0.5 to 1.6, and it predicted the changes between one laboratory's films no better than assuming none. In–Zn and In–Ga–Zn oxides read 0.45 to 0.75, and no oxide of Hf or Zr could be checked. Other temperatures are nearly unchecked, and the cold values can be much lower still, as Si₃N₄'s was at 100 K.", "at_300_k_w_per_m_k": 0.773, "along_x_y_and_z_at_300_k_w_per_m_k": [0.764, 0.821, 0.734], "by_temperature_w_per_m_k": {"100 K": 0.359, "150 K": 0.508, "200 K": 0.624, "250 K": 0.71, "300 K": 0.773, "400 K": 0.854, "500 K": 0.901, "600 K": 0.93}}, "dielectric_response": {"method": "Perturbation theory in r²SCAN+rVV10 by our DFT code, on a shifted 2×2×2 mesh, with the ions' part from the harmonic modes at Γ. One soft mode can dominate that part in a cell.", "known_error": "These weren't themselves checked against measurements. In 356 oxide cells both constants were a median 2% above those of a method in VASP, whose static constant erred by about 25% against measured oxides. That one was 1.6 to 1.8 times too high for five of nine films with much La or Zr, and only 0.4 to 0.6 of the four highest measured constants, those of Nb₂O₅, SrTa₂O₆, LaLuO₃ and a bismuth borate.", "electronic_dielectric_constant": 3.63, "static_dielectric_constant": 15.7, "mean_born_charges_e": {"Al": 2.93, "Hf": 4.75, "O": -2.15, "Si": 3.49}}, "run_times": ["r²SCAN+rVV10 relaxation, perturbation theory with a field and Allen–Feldman sums in our DFT code (97 atoms): 575 s on 16 vCPUs (AMD EPYC)."]}